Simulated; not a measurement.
{"formula": "Tl", "space_group": "P6_3/mmc", "property": "the elastic constants, and the bulk, shear and Young's moduli, in HSE06+D3", "method": {"name": "small strains in HSE06, starting from the crystal as relaxed in HSE06+D3", "program": "dft", "run_in": "HSE06+D3", "as_run": ["The DFT code strained the relaxed crystal in HSE06+D3. Its stresses are corrected for a coarse k-mesh by runs of r²SCAN+rVV10. r²SCAN has next to no gap there, so that correction is rough."], "in_general": "The crystal is relaxed in HSE06, with D3 dispersion if its ground state is in HSE06+D3 or has layers, chains or molecules, and strained slightly along each independent direction, in its magnetic order. Each cell's atoms are relaxed on a coarse k-mesh, and r²SCAN's change of stress on a fine one corrects for that, except in magnetic, correlated or nearly gapless insulators. The moduli are Hill's means at 0 K. The DFT code relaxes the crystal and each strained cell's atoms, and gives the stresses. Our own scripts combine them and fit the constants."}, "caution": "Some of these results are doubtful; see the notes after them.", "values": {"bulk_modulus_in_HSE06+D3_in_GPa": 41, "shear_modulus_in_HSE06+D3_in_GPa": 9, "Young's_modulus_in_HSE06+D3_in_GPa": 25}, "structure": {"cell": {"a": 3.45, "c": 5.375}, "sites": [["Tl", "2c", "1/3", "2/3", 0.25]], "relaxed_in": "HSE06+D3", "starting_structure": "a measured one from the Crystallography Open Database"}, "notes_on_the_results": {"notes": ["The DFT code strained the relaxed crystal in HSE06+D3. Its stresses are corrected for a coarse k-mesh by runs of r²SCAN+rVV10. r²SCAN has next to no gap there, so that correction is rough.", "Elastic constants in GPa (atoms relaxed under strains of about 2%, x along a and y in the plane of a and b): C₁₁ = 46.9, C₁₂ = 37.3, C₁₃ = 33.8, C₃₃ = 71.2, C₄₄ = 13.2.", "A polycrystal, by Hill's mean: bulk modulus 41.1 GPa, shear modulus 9.0 GPa, Young's modulus 25.3 GPa, Poisson's ratio 0.40.", "With 1,764 k-points on the coarse mesh in place of 1,152, the bulk and shear moduli are 41.2 and 7.9 GPa, and single strains' stiffnesses move by up to 22%.", "Held at the hybrid's lattice and not its own, and with its atoms relaxed, r²SCAN+rVV10 gives a bulk modulus of 47.0 GPa and a shear modulus of 7.2 GPa."], "on_the_method": {"caveats": ["With 1,764 k-points on the coarse mesh in place of 1,152, the bulk and shear moduli are 41.2 and 7.9 GPa, and single strains' stiffnesses move by up to 22%."]}}, "run_times": {"this_calculation": ["r²SCAN+rVV10 relaxation in a fixed cell for the elastic constants, 5 runs (2 atoms, 8,640 k-points): from 4 s (1 step) to 44 s (4 steps) on 16 vCPUs, summing to 1.8 min.", "HSE06+D3 relaxation in a fixed cell for the elastic constants, 4 runs (2 atoms, 1,152 k-points, 1 step): 21 to 58 s each on 16 vCPUs, summing to 3.0 min.", "r²SCAN+rVV10 single point for the elastic constants, 10 runs (2 atoms): from 3 s (1,152 k-points) to 12 s (8,640 k-points) on 4 vCPUs, summing to 73 s.", "r²SCAN+rVV10 single point for the elastic constants, 2 runs (2 atoms, 8,640 k-points): 7 to 11 s each on 16 vCPUs (AMD EPYC).", "HSE06+D3 single point for the elastic constants, 4 runs (2 atoms, 1,764 k-points): 28 s to 4.8 min each on 16 vCPUs, summing to 8.9 min.", "Together these used 3.8 vCPU-hours."]}}